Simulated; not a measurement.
{"material": "amorphous SiO₂/largely crystalline HfO₂ with an oxide layer of 75% Mg and 25% Ta", "family": "dipole layers between amorphous silica and largely crystalline hafnia", "design": {"dopant": "Mg", "codopant": "Ta", "share": 25}, "added_cations_1e14_per_cm2": {"Mg": 5.44, "Ta": 1.81}, "method": "Learned potentials made this structure. NEP89 quenched the two films, and PET-MAD relaxed them, and then, with every mass set to 25 u, melted the middle of the stack at 5000 K, held it at 3200 K for 4.5 ps, cooled it to 1400 K in 9 ps and then to 100 K, and relaxed it. r²SCAN at 500 eV (PAW, Γ point, dipole correction) then relaxed it for up to 12 steps, towards 0.12 eV/Å. Atoms tagged 0 stayed where the potentials put them, and those tagged 2 moved as one body. The undoped stacks' and crystalline oxides' values were calculated beforehand in the DFT code, with the same PAW files. A threshold shift is the vacuum step of a blank, which is the same stack with a layer of HfO₂, less this stack's.", "check_against_measurements": "This method missed its check: for six elements, differences between mean shifts were 0.32 V off, where 0.25 was allowed and predicting no change gives 0.44. That supports a large change's direction, and not its size. The other quantities are unchecked.", "limits": "There is no silicon channel, gate metal or fixed charge, and the layer was put at the interface by hand. The potentials have no explicit long-range electrostatics. PET-MAD's energies favour large dipoles more than r²SCAN's do, so it probably exaggerates differences between layers. The slab's free faces can set its gap. The melt's height is fixed by an assumed volume for each oxide, which the added thickness mostly repeats.", "note": "This is one small glass. Its step scatters from glass to glass by 0.6 to 1.2 V, depending on the layer, so only the mean of many is a prediction. A state's shares are as the DFT code divides it among the atoms, and another division would give other shares.", "zero_of_the_shifts": "The blank only adds HfO₂ to HfO₂, which should shift nothing, yet its vacuum step lies 0.26 ± 0.05 V from that of the stack with no layer, for an unknown cause. So the zero of these shifts is unsure by about that much, and those from the blank were mostly more negative than the measured ones.", "threshold_shift_of_all_cells_V": {"mean": -0.267, "standard_error": 0.081, "cells": 128, "mean_from_the_stack_with_no_layer": -0.003}, "r2SCAN": {"vacuum_step_hafnia_less_silica_eV": 0.263, "slab_gap_eV": 3.622, "highest_filled_state_shares": {"O": 0.94, "Si": 0.0, "Hf": 0.06, "Mg": 0.0, "Ta": 0.0}, "lowest_empty_state_shares": {"O": 0.57, "Si": 0.18, "Hf": 0.03, "Mg": 0.08, "Ta": 0.14}, "threshold_shift_V": -2.085, "largest_force_left_eV_per_angstrom": 0.077, "dopants": {"Mg": {"effective_coordination_number": 3.97, "oxygen_bond_angstrom": 2.008, "share_of_its_oxygens_on_Si": 0.74, "share_of_its_oxygens_on_Hf": 0.37}, "Ta": {"effective_coordination_number": 4.52, "oxygen_bond_angstrom": 1.926, "share_of_its_oxygens_on_Si": 0.36, "share_of_its_oxygens_on_Hf": 0.73}}, "Si_O_Si_bridges": 39, "oxygens_on_one_Si": 18, "O_O_bonds": 0}, "structure_from_the_learned_potentials": {"cell_angstrom": [10.5, 10.5, 28.0], "elements": "O O Si O O O O O O Si Si Si Si O O Si O Si O O O Si Si O O Si O O Si O O O O Si O Si Si O O Si O O O O O O O O Si O O O Si O O O O Si Si Si Si O Si Si O O O O O Si O O Hf O O Hf O Hf Hf O O O Hf Hf O O Hf O Hf O Hf O O O Hf O Hf O O O O O Hf O O O O O O O O O O O O O O O O Hf O O Hf Hf O O O Hf O O Hf Hf O O O Hf O O Hf Hf O Hf Hf Hf O Mg O O O O Mg Ta O Mg O O O O O Ta Mg Mg Mg", "tags": "1100100101001000111011101110101010011110011010010110010101100001001110102121212121212111222222121111122122221112111121111112112222112222122121221111111111111111111", "positions_angstrom": [[0.914, 3.162, 12.781], [5.333, 4.384, 10.396], [0.344, 5.976, 5.97], [9.718, 9.804, 5.158], [5.108, 1.76, 9.838], [4.152, 6.838, 7.656], [7.251, 0.693, 5.042], [7.559, 7.548, 14.042], [0.529, 8.757, 7.277], [8.386, 9.967, 10.484], [0.458, 9.596, 8.649], [3.5, 6.407, 6.229], [4.232, 4.223, 11.705], [6.832, 5.11, 6.52], [0.654, 3.058, 7.701], [5.507, 4.121, 6.388], [7.086, 10.157, 9.512], [10.416, 3.7, 16.206], [7.877, 5.622, 8.923], [6.113, 8.684, 7.662], [2.756, 1.9, 8.97], [5.767, 3.138, 9.338], [7.392, 7.651, 12.418], [4.323, 5.068, 5.773], [1.834, 6.027, 17.247], [2.995, 9.105, 10.523], [7.337, 2.858, 9.591], [5.189, 3.599, 7.896], [1.16, 2.037, 8.813], [5.562, 2.706, 5.516], [8.089, 6.453, 11.558], [8.28, 10.356, 7.246], [9.152, 3.61, 11.24], [6.818, 10.139, 7.929], [4.544, 0.043, 5.126], [3.586, 1.617, 10.335], [6.488, 3.372, 13.539], [1.174, 10.441, 14.247], [9.631, 9.358, 9.602], [5.759, 1.071, 5.679], [3.595, 9.379, 7.277], [3.386, 5.549, 11.794], [8.742, 0.985, 10.962], [9.48, 6.137, 6.899], [5.12, 4.158, 13.049], [8.721, 3.647, 7.25], [3.735, 7.748, 5.267], [1.699, 9.097, 9.555], [0.486, 8.895, 5.643], [0.668, 2.473, 10.261], [2.743, 8.145, 11.774], [1.92, 6.02, 6.447], [4.563, 8.34, 8.081], [9.045, 9.99, 17.181], [1.916, 9.595, 5.198], [3.426, 2.825, 11.426], [0.292, 7.362, 5.073], [4.529, 9.352, 15.356], [8.042, 2.435, 11.019], [8.717, 0.44, 5.774], [3.476, 9.358, 5.648], [0.119, 4.393, 5.491], [10.071, 3.192, 6.485], [0.327, 3.577, 11.404], [9.642, 1.796, 5.773], [0.574, 0.648, 8.273], [4.29, 8.556, 9.654], [3.283, 0.165, 10.961], [6.978, 2.541, 12.209], [8.234, 5.179, 7.387], [7.968, 9.052, 11.744], [5.866, 0.78, 7.276], [6.691, 5.887, 21.431], [8.585, 7.237, 16.461], [4.942, 7.001, 21.14], [7.662, 8.96, 15.767], [6.69, 4.514, 22.903], [2.643, 5.015, 15.616], [1.444, 3.224, 22.531], [4.035, 0.137, 16.303], [3.193, 4.515, 22.902], [3.06, 8.622, 18.325], [8.442, 8.474, 22.527], [2.863, 1.871, 17.275], [1.445, 9.729, 20.944], [5.572, 7.993, 18.755], [8.348, 4.332, 18.796], [9.132, 4.587, 16.752], [3.191, 5.887, 21.428], [3.192, 9.764, 22.903], [10.192, 0.641, 21.427], [10.192, 4.517, 22.904], [3.192, 2.074, 22.958], [6.692, 7.324, 22.956], [1.392, 9.796, 18.834], [1.444, 4.478, 20.947], [10.415, 6.945, 17.295], [10.238, 5.539, 19.072], [2.794, 2.91, 15.447], [3.551, 9.001, 14.113], [5.95, 9.966, 14.782], [8.44, 4.479, 20.948], [8.442, 3.223, 22.53], [10.229, 0.394, 19.376], [10.192, 2.075, 22.955], [3.191, 7.323, 22.953], [4.942, 1.752, 21.14], [10.192, 7.326, 22.955], [5.924, 2.232, 14.552], [9.371, 2.695, 18.669], [0.749, 8.281, 15.856], [8.44, 9.728, 20.943], [6.624, 0.455, 19.404], [7.695, 1.679, 16.658], [0.643, 4.792, 15.233], [3.211, 0.518, 19.164], [8.442, 7.003, 21.139], [3.125, 3.2, 18.825], [6.568, 5.478, 19.149], [5.021, 9.843, 18.779], [3.319, 5.76, 19.354], [6.827, 3.014, 18.858], [10.231, 0.249, 15.748], [6.692, 0.638, 21.43], [1.357, 0.483, 17.129], [4.939, 2.248, 17.316], [10.191, 9.767, 22.896], [1.443, 8.474, 22.527], [4.942, 9.725, 20.946], [1.444, 1.755, 21.14], [8.403, 0.971, 18.543], [1.674, 4.644, 18.877], [4.943, 4.476, 20.945], [6.693, 2.074, 22.956], [6.693, 9.765, 22.902], [4.943, 8.471, 22.529], [1.092, 3.395, 17.36], [8.442, 1.754, 21.139], [3.192, 0.638, 21.431], [4.154, 7.046, 17.866], [1.442, 7.004, 21.138], [5.128, 4.015, 18.771], [10.191, 5.889, 21.431], [4.943, 3.222, 22.529], [0.248, 8.196, 18.638], [4.135, 7.211, 12.888], [10.298, 2.258, 15.429], [6.402, 9.984, 17.157], [0.511, 7.649, 13.063], [4.334, 5.084, 16.985], [8.185, 5.848, 15.075], [1.595, 8.514, 14.21], [5.837, 7.357, 11.957], [9.222, 5.516, 10.405], [2.719, 6.532, 14.31], [8.813, 9.999, 14.628], [7.529, 4.362, 14.156], [4.759, 7.943, 16.109], [0.56, 5.134, 10.945], [6.012, 1.208, 16.116], [1.629, 6.402, 11.984], [1.521, 2.05, 14.135], [6.466, 6.112, 10.436]]}, "structure_after_r2SCAN": {"cell_angstrom": [10.5, 10.5, 28.0], "elements": "O O Si O O O O O O Si Si Si Si O O Si O Si O O O Si Si O O Si O O Si O O O O Si O Si Si O O Si O O O O O O O O Si O O O Si O O O O Si Si Si Si O Si Si O O O O O Si O O Hf O O Hf O Hf Hf O O O Hf Hf O O Hf O Hf O Hf O O O Hf O Hf O O O O O Hf O O O O O O O O O O O O O O O O Hf O O Hf Hf O O O Hf O O Hf Hf O O O Hf O O Hf Hf O Hf Hf Hf O Mg O O O O Mg Ta O Mg O O O O O Ta Mg Mg Mg", "tags": "1100100101001000111011101110101010011110011010010110010101100001001110102121212121212111222222121111122122221112111121111112112222112222122121221111111111111111111", "positions_angstrom": [[1.033, 3.276, 12.688], [5.445, 4.381, 10.337], [0.344, 5.976, 5.97], [9.718, 9.804, 5.158], [5.163, 1.749, 9.801], [4.152, 6.838, 7.656], [7.251, 0.693, 5.042], [7.656, 7.526, 13.961], [0.529, 8.757, 7.277], [8.407, 9.988, 10.463], [0.458, 9.596, 8.649], [3.5, 6.407, 6.229], [4.285, 4.275, 11.579], [6.832, 5.11, 6.52], [0.654, 3.058, 7.701], [5.507, 4.121, 6.388], [7.091, 10.17, 9.507], [10.588, 3.686, 15.988], [7.904, 5.626, 8.91], [6.113, 8.684, 7.662], [2.816, 1.89, 8.859], [5.833, 3.121, 9.302], [7.484, 7.655, 12.355], [4.323, 5.068, 5.773], [2.018, 6.074, 16.993], [2.994, 9.149, 10.5], [7.409, 2.826, 9.477], [5.189, 3.599, 7.896], [1.212, 2.022, 8.774], [5.562, 2.706, 5.516], [8.192, 6.471, 11.494], [8.28, 10.356, 7.246], [9.246, 3.624, 11.12], [6.818, 10.139, 7.929], [4.544, 0.043, 5.126], [3.626, 1.645, 10.252], [6.509, 3.444, 13.416], [1.324, 10.478, 13.93], [9.625, 9.35, 9.564], [5.759, 1.071, 5.679], [3.595, 9.379, 7.277], [3.484, 5.626, 11.564], [8.785, 1.007, 10.917], [9.48, 6.137, 6.899], [5.116, 4.22, 12.96], [8.721, 3.647, 7.25], [3.735, 7.748, 5.267], [1.701, 9.097, 9.538], [0.486, 8.895, 5.643], [0.776, 2.43, 10.242], [2.75, 8.21, 11.765], [1.92, 6.02, 6.447], [4.563, 8.34, 8.081], [9.224, 10.02, 16.98], [1.916, 9.595, 5.198], [3.464, 2.888, 11.298], [0.292, 7.362, 5.073], [4.721, 9.375, 15.141], [8.112, 2.469, 10.924], [8.717, 0.44, 5.774], [3.476, 9.358, 5.648], [0.119, 4.393, 5.491], [10.071, 3.192, 6.485], [0.419, 3.608, 11.302], [9.642, 1.796, 5.773], [0.574, 0.648, 8.273], [4.286, 8.584, 9.645], [3.273, 0.215, 10.901], [7.016, 2.668, 12.06], [8.234, 5.179, 7.387], [8.027, 9.072, 11.715], [5.866, 0.78, 7.276], [6.917, 5.918, 21.186], [8.802, 7.264, 16.298], [5.169, 7.031, 20.895], [7.841, 8.964, 15.606], [6.916, 4.544, 22.658], [2.803, 5.005, 15.391], [1.67, 3.254, 22.286], [4.217, 0.165, 16.071], [3.419, 4.545, 22.657], [3.309, 8.657, 18.078], [8.669, 8.504, 22.282], [3.056, 1.911, 17.059], [1.671, 9.759, 20.699], [5.804, 7.998, 18.508], [8.553, 4.366, 18.557], [9.284, 4.57, 16.493], [3.417, 5.918, 21.184], [3.418, 9.794, 22.658], [10.418, 0.671, 21.182], [10.418, 4.547, 22.659], [3.419, 2.104, 22.713], [6.919, 7.354, 22.711], [1.632, 9.851, 18.604], [1.67, 4.508, 20.702], [10.639, 7.026, 17.101], [10.445, 5.587, 18.816], [2.977, 2.911, 15.215], [3.706, 9.017, 13.933], [6.135, 9.993, 14.555], [8.667, 4.509, 20.703], [8.669, 3.254, 22.286], [10.467, 0.449, 19.131], [10.419, 2.106, 22.71], [3.418, 7.353, 22.708], [5.169, 1.782, 20.896], [10.419, 7.357, 22.71], [5.983, 2.248, 14.354], [9.602, 2.747, 18.386], [0.929, 8.425, 15.639], [8.667, 9.758, 20.698], [6.845, 0.462, 19.16], [7.847, 1.69, 16.444], [0.807, 4.775, 15.007], [3.427, 0.558, 18.934], [8.668, 7.033, 20.894], [3.321, 3.244, 18.605], [6.754, 5.484, 18.824], [5.229, 9.842, 18.564], [3.534, 5.803, 19.105], [7.062, 3.014, 18.681], [10.444, 0.19, 15.54], [6.918, 0.668, 21.185], [1.572, 0.514, 16.893], [5.132, 2.268, 17.13], [10.418, 9.797, 22.652], [1.67, 8.504, 22.282], [5.168, 9.756, 20.701], [1.67, 1.785, 20.895], [8.623, 1.026, 18.339], [1.888, 4.693, 18.638], [5.169, 4.506, 20.7], [6.919, 2.104, 22.712], [6.919, 9.795, 22.657], [5.169, 8.502, 22.284], [1.303, 3.446, 17.12], [8.668, 1.785, 20.894], [3.418, 0.668, 21.186], [4.381, 7.058, 17.623], [1.668, 7.034, 20.893], [5.346, 3.997, 18.55], [10.418, 5.919, 21.186], [5.169, 3.253, 22.284], [0.492, 8.254, 18.44], [4.236, 7.252, 12.769], [10.483, 2.222, 15.25], [6.555, 9.99, 16.922], [0.538, 7.63, 12.934], [4.485, 5.089, 16.722], [8.355, 5.832, 14.974], [1.724, 8.562, 13.932], [5.937, 7.367, 11.867], [9.322, 5.561, 10.34], [2.793, 6.529, 14.05], [9.007, 9.954, 14.434], [7.541, 4.439, 14.03], [4.975, 7.942, 15.852], [0.661, 5.144, 10.797], [6.171, 1.219, 15.91], [1.702, 6.311, 12.011], [1.683, 2.051, 13.938], [6.557, 6.105, 10.41]]}, "run_times": ["melt and quench of 2 cells with the learned potential PET-MAD, 64 runs (163 atoms): 2,509 to 5,820 s each on 4 vCPUs (AMD EPYC, Intel Xeon).", "r²SCAN relaxation, 128 runs (163 atoms): 96 to 949 s each on 16 vCPUs (AMD EPYC, Intel Xeon).", "HSE06 single point, 4 runs (163 atoms): 372 to 1,101 s each on 16 vCPUs (AMD EPYC, Intel Xeon)."]}